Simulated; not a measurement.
{"material": "amorphous SiO₂/largely crystalline HfO₂ with an oxide layer of 50% Ge and 50% Y", "family": "dipole layers between amorphous silica and largely crystalline hafnia", "design": {"dopant": "Y", "codopant": "Ge", "share": 50}, "added_cations_1e14_per_cm2": {"Ge": 3.63, "Y": 3.63}, "method": "Learned potentials made this structure. NEP89 quenched the two films, and PET-MAD relaxed them, and then, with every mass set to 25 u, melted the middle of the stack at 5000 K, held it at 3200 K for 4.5 ps, cooled it to 1400 K in 9 ps and then to 100 K, and relaxed it. r²SCAN at 500 eV (PAW, Γ point, dipole correction) then relaxed it for up to 12 steps, towards 0.12 eV/Å. Atoms tagged 0 stayed where the potentials put them, and those tagged 2 moved as one body. The undoped stacks' and crystalline oxides' values were calculated beforehand in the DFT code, with the same PAW files. A threshold shift is the vacuum step of a blank, which is the same stack with a layer of HfO₂, less this stack's.", "check_against_measurements": "This method missed its check: for six elements, differences between mean shifts were 0.32 V off, where 0.25 was allowed and predicting no change gives 0.44. That supports a large change's direction, and not its size. The other quantities are unchecked. No measured shift was compared for Ge. Measured with Y alone, in other stacks: −0.14 V for 0.1 nm of its oxide, and −0.22 V for 0.7 nm (Zheng et al., IEEE Transactions on Electron Devices, 2022).", "limits": "There is no silicon channel, gate metal or fixed charge, and the layer was put at the interface by hand. The potentials have no explicit long-range electrostatics. PET-MAD's energies favour large dipoles more than r²SCAN's do, so it probably exaggerates differences between layers. The slab's free faces can set its gap. The melt's height is fixed by an assumed volume for each oxide, which the added thickness mostly repeats.", "note": "This is one small glass. Its step scatters from glass to glass by 0.6 to 1.2 V, depending on the layer, so only the mean of many is a prediction. A state's shares are as the DFT code divides it among the atoms, and another division would give other shares.", "zero_of_the_shifts": "The blank only adds HfO₂ to HfO₂, which should shift nothing, yet its vacuum step lies 0.26 ± 0.05 V from that of the stack with no layer, for an unknown cause. So the zero of these shifts is unsure by about that much, and those from the blank were mostly more negative than the measured ones. This layer's mean shift is negative from the blank and positive from the stack with no layer, so the calculation doesn't show which way it moves a threshold.", "threshold_shift_of_all_cells_V": {"mean": -0.162, "standard_error": 0.073, "cells": 127, "mean_from_the_stack_with_no_layer": 0.098}, "r2SCAN": {"vacuum_step_hafnia_less_silica_eV": -0.725, "slab_gap_eV": 4.266, "highest_filled_state_shares": {"O": 0.95, "Si": 0.0, "Hf": 0.04, "Y": 0.0, "Ge": 0.0}, "lowest_empty_state_shares": {"O": 0.64, "Si": 0.03, "Hf": 0.08, "Y": 0.05, "Ge": 0.2}, "threshold_shift_V": -0.897, "largest_force_left_eV_per_angstrom": 0.094, "dopants": {"Ge": {"effective_coordination_number": 3.92, "oxygen_bond_angstrom": 1.751, "share_of_its_oxygens_on_Si": 0.21, "share_of_its_oxygens_on_Hf": 0.57}, "Y": {"effective_coordination_number": 5.45, "oxygen_bond_angstrom": 2.255, "share_of_its_oxygens_on_Si": 0.06, "share_of_its_oxygens_on_Hf": 0.75}}, "Si_O_Si_bridges": 46, "oxygens_on_one_Si": 4, "O_O_bonds": 0}, "structure_from_the_learned_potentials": {"cell_angstrom": [10.5, 10.5, 29.0], "elements": "O Si O Si O O O Si Si Si Si O O O O O O O Si O O O O O O O O Si Si O O O Si Si Si Si O O O O O Si O Si Si O O Si O O O Si Si Si O O Si O O O O O O O O O O Si Si O O Si O O O O Hf O Hf O Hf O O O O O O O Hf O O O O Hf O Hf Hf Hf Hf Hf O O O O O O O O Hf Hf O O O O O O O O Hf Hf O O Hf O Hf O O Hf O Hf O Hf O O Hf O Hf O Hf Hf O Hf O O Y Y O O O O O Y O Ge Ge Ge O O O O O O Ge O Y O", "tags": "1110001101110111100011001101110100101100111100011110000000010000010000011221121111111212211212212211222212111121112221121222222221121121221211221111111111111111111111", "positions_angstrom": [[7.239, 5.996, 16.61], [4.565, 0.367, 12.991], [6.521, 2.355, 9.828], [8.991, 2.382, 6.278], [5.299, 9.043, 7.177], [9.316, 6.219, 5.192], [3.7, 9.881, 12.017], [9.32, 1.507, 11.14], [4.609, 7.704, 7.76], [1.653, 3.067, 10.948], [6.482, 2.452, 11.451], [2.039, 9.87, 9.964], [9.418, 9.768, 7.539], [7.853, 5.779, 12.104], [7.017, 5.391, 9.624], [1.991, 3.706, 12.414], [4.013, 5.436, 9.561], [3.86, 3.095, 8.065], [1.38, 1.75, 6.636], [6.755, 5.609, 5.184], [0.111, 2.479, 11.042], [4.745, 7.871, 9.342], [10.026, 8.776, 5.19], [5.055, 3.831, 5.925], [6.009, 3.968, 11.702], [8.828, 1.058, 9.675], [8.08, 2.36, 7.631], [4.231, 6.792, 10.421], [9.345, 6.226, 11.554], [0.033, 7.847, 17.789], [10.437, 7.407, 7.389], [8.05, 2.198, 11.886], [5.292, 5.45, 5.858], [2.692, 6.386, 6.208], [2.586, 0.768, 9.333], [8.342, 5.941, 8.817], [5.392, 6.463, 11.485], [9.498, 5.806, 9.957], [0.071, 2.704, 6.55], [8.96, 0.892, 5.573], [1.934, 4.039, 9.663], [2.536, 9.066, 11.28], [0.055, 5.456, 12.195], [10.193, 9.086, 11.415], [9.948, 10.167, 6.041], [8.339, 5.241, 7.376], [8.464, 3.611, 5.358], [7.518, 1.526, 8.868], [9.694, 0.08, 11.845], [10.458, 3.644, 14.418], [5.384, 1.49, 12.137], [4.161, 2.634, 6.543], [5.199, 0.071, 7.692], [8.218, 5.172, 5.758], [0.951, 0.298, 6.038], [2.693, 2.35, 5.871], [10.4, 7.28, 5.758], [2.547, 5.174, 7.302], [3.906, 0.121, 8.67], [10.245, 8.832, 9.804], [8.208, 7.57, 8.658], [5.4, 6.366, 7.224], [3.919, 6.022, 5.174], [6.625, 0.3, 8.399], [1.715, 1.569, 8.2], [2.634, 1.78, 10.618], [4.995, 1.237, 6.566], [9.597, 8.398, 8.389], [3.162, 4.442, 8.629], [3.12, 7.67, 7.102], [1.366, 6.71, 5.357], [6.562, 5.378, 11.182], [1.728, 2.108, 16.086], [1.899, 9.612, 23.821], [1.9, 6.115, 23.826], [5.965, 7.432, 14.558], [4.208, 4.288, 19.592], [1.898, 2.612, 23.822], [6.326, 9.612, 18.161], [3.068, 5.967, 19.454], [4.032, 0.762, 19.774], [5.926, 4.396, 18.412], [2.761, 0.866, 18.151], [5.522, 6.163, 20.222], [9.177, 6.513, 14.633], [4.304, 4.365, 21.812], [5.54, 2.508, 20.139], [9.554, 4.37, 21.811], [3.05, 7.863, 23.397], [5.497, 9.676, 20.087], [10.323, 9.623, 19.983], [9.558, 7.862, 21.812], [4.981, 9.78, 16.386], [3.047, 0.863, 23.394], [6.825, 0.865, 22.009], [9.56, 7.688, 19.514], [0.464, 9.613, 22.292], [5.715, 6.114, 22.296], [6.687, 6.322, 18.43], [4.001, 7.643, 19.758], [9.551, 0.869, 21.809], [1.579, 4.365, 22.007], [9.59, 9.617, 23.76], [9.588, 2.617, 23.762], [5.851, 2.48, 16.299], [9.592, 6.114, 23.768], [5.735, 9.958, 13.63], [0.261, 6.128, 20.198], [10.354, 2.864, 16.198], [9.754, 4.416, 19.666], [6.829, 4.366, 22.006], [1.653, 9.356, 15.919], [3.406, 3.523, 17.85], [7.773, 0.561, 18.574], [4.3, 0.864, 21.812], [7.151, 6.114, 23.825], [4.341, 9.615, 23.77], [8.342, 2.897, 19.513], [6.697, 2.514, 18.348], [8.296, 0.865, 23.394], [7.074, 4.064, 14.273], [4.341, 6.112, 23.765], [8.3, 7.864, 23.396], [1.584, 7.864, 22.006], [3.047, 4.362, 23.396], [7.148, 2.616, 23.823], [6.831, 7.863, 22.008], [5.711, 2.616, 22.296], [7.15, 9.613, 23.822], [9.392, 1.054, 19.662], [0.312, 2.645, 20.198], [5.712, 9.613, 22.297], [7.73, 8.235, 18.786], [7.483, 9.453, 15.986], [0.462, 2.615, 22.293], [9.328, 7.817, 11.89], [8.298, 4.365, 23.395], [1.576, 0.864, 22.005], [1.765, 2.597, 18.526], [0.464, 6.115, 22.296], [2.968, 2.58, 20.143], [7.368, 6.004, 14.699], [4.306, 7.87, 21.815], [4.338, 2.614, 23.764], [1.258, 0.288, 14.508], [0.303, 7.515, 15.485], [8.314, 2.928, 16.696], [0.27, 3.983, 17.898], [1.167, 9.043, 12.187], [2.904, 9.341, 19.62], [2.936, 7.499, 11.081], [3.932, 1.497, 16.337], [3.534, 0.914, 14.124], [8.652, 10.427, 15.041], [7.243, 2.704, 15.281], [5.892, 9.051, 15.097], [1.572, 5.978, 14.531], [5.225, 7.785, 18.146], [7.618, 1.217, 14.4], [8.415, 5.857, 19.336], [9.815, 9.341, 14.342], [0.156, 1.16, 18.149], [0.972, 4.749, 13.498], [9.937, 0.978, 15.618], [1.298, 9.691, 18.088], [5.288, 0.957, 18.194]]}, "structure_after_r2SCAN": {"cell_angstrom": [10.5, 10.5, 29.0], "elements": "O Si O Si O O O Si Si Si Si O O O O O O O Si O O O O O O O O Si Si O O O Si Si Si Si O O O O O Si O Si Si O O Si O O O Si Si Si O O Si O O O O O O O O O O Si Si O O Si O O O O Hf O Hf O Hf O O O O O O O Hf O O O O Hf O Hf Hf Hf Hf Hf O O O O O O O O Hf Hf O O O O O O O O Hf Hf O O Hf O Hf O O Hf O Hf O Hf O O Hf O Hf O Hf Hf O Hf O O Y Y O O O O O Y O Ge Ge Ge O O O O O O Ge O Y O", "tags": "1110001101110111100011001101110100101100111100011110000000010000010000011221121111111212211212212211222212111121112221121222222221121121221211221111111111111111111111", "positions_angstrom": [[7.678, 5.443, 16.503], [4.86, 0.068, 12.934], [6.603, 2.316, 9.88], [8.991, 2.382, 6.278], [5.299, 9.043, 7.177], [9.316, 6.219, 5.192], [3.905, 9.78, 11.85], [9.416, 1.381, 11.126], [4.609, 7.704, 7.76], [1.732, 2.986, 10.901], [6.622, 2.376, 11.505], [2.06, 9.832, 9.922], [9.418, 9.768, 7.539], [7.947, 5.67, 12.083], [7.036, 5.365, 9.632], [2.166, 3.577, 12.341], [4.054, 5.392, 9.554], [3.86, 3.095, 8.065], [1.38, 1.75, 6.636], [6.755, 5.609, 5.184], [0.235, 2.306, 11.007], [4.784, 7.837, 9.342], [10.026, 8.776, 5.19], [5.055, 3.831, 5.925], [6.098, 3.888, 11.758], [8.874, 0.988, 9.656], [8.08, 2.36, 7.631], [4.292, 6.736, 10.415], [9.467, 6.048, 11.532], [0.499, 7.225, 17.752], [10.437, 7.407, 7.389], [8.201, 2.147, 11.879], [5.292, 5.45, 5.858], [2.692, 6.386, 6.208], [2.589, 0.745, 9.307], [8.342, 5.941, 8.817], [5.443, 6.393, 11.482], [9.534, 5.748, 9.907], [0.071, 2.704, 6.55], [8.96, 0.892, 5.573], [1.934, 4.008, 9.639], [2.654, 9.024, 11.196], [0.084, 5.084, 12.101], [10.313, 8.972, 11.424], [9.948, 10.167, 6.041], [8.339, 5.241, 7.376], [8.464, 3.611, 5.358], [7.56, 1.497, 8.875], [9.723, -0.066, 11.832], [10.826, 3.378, 14.456], [5.632, 1.31, 12.208], [4.161, 2.634, 6.543], [5.199, 0.071, 7.692], [8.218, 5.172, 5.758], [0.951, 0.298, 6.038], [2.693, 2.35, 5.871], [10.4, 7.28, 5.758], [2.547, 5.174, 7.302], [3.906, 0.121, 8.67], [10.283, 8.77, 9.798], [8.208, 7.57, 8.658], [5.4, 6.366, 7.224], [3.919, 6.022, 5.174], [6.625, 0.3, 8.399], [1.715, 1.569, 8.2], [2.751, 1.744, 10.566], [4.995, 1.237, 6.566], [9.597, 8.398, 8.389], [3.162, 4.442, 8.629], [3.12, 7.67, 7.102], [1.366, 6.71, 5.357], [6.614, 5.304, 11.197], [2.135, 1.572, 16.084], [2.452, 8.933, 23.771], [2.453, 5.435, 23.775], [6.358, 7.004, 14.437], [4.733, 3.624, 19.544], [2.45, 1.933, 23.771], [6.822, 8.968, 18.082], [3.615, 5.31, 19.426], [4.553, 0.102, 19.729], [6.447, 3.745, 18.364], [3.258, 0.216, 18.106], [6.074, 5.518, 20.166], [9.512, 6.09, 14.469], [4.857, 3.686, 21.762], [6.074, 1.848, 20.091], [10.106, 3.691, 21.76], [3.603, 7.184, 23.347], [6.032, 9.008, 20.022], [10.846, 8.949, 19.946], [10.11, 7.183, 21.762], [5.357, 9.218, 16.297], [3.599, 0.184, 23.344], [7.378, 0.186, 21.958], [10.054, 7.027, 19.478], [1.017, 8.933, 22.242], [6.268, 5.435, 22.246], [7.195, 5.68, 18.355], [4.552, 6.988, 19.714], [10.103, 0.19, 21.759], [2.132, 3.686, 21.957], [10.143, 8.937, 23.71], [10.141, 1.938, 23.711], [6.334, 1.879, 16.256], [10.145, 5.435, 23.717], [5.993, 9.534, 13.462], [0.77, 5.465, 20.146], [10.81, 2.422, 16.141], [10.254, 3.761, 19.643], [7.382, 3.686, 21.956], [2.014, 8.828, 15.892], [3.912, 2.855, 17.806], [8.285, -0.099, 18.513], [4.853, 0.185, 21.761], [7.704, 5.435, 23.774], [4.894, 8.936, 23.719], [8.868, 2.228, 19.447], [7.212, 1.862, 18.302], [8.849, 0.186, 23.343], [7.442, 3.589, 14.207], [4.894, 5.433, 23.715], [8.853, 7.184, 23.346], [2.137, 7.184, 21.955], [3.599, 3.683, 23.345], [7.701, 1.937, 23.772], [7.384, 7.184, 21.957], [6.264, 1.936, 22.245], [7.703, 8.934, 23.772], [9.902, 0.385, 19.614], [0.831, 1.974, 20.151], [6.265, 8.934, 22.246], [8.235, 7.589, 18.708], [7.858, 9.019, 15.833], [1.014, 1.936, 22.242], [9.585, 7.621, 11.899], [8.851, 3.686, 23.345], [2.128, 0.184, 21.955], [2.244, 1.931, 18.489], [1.016, 5.436, 22.246], [3.488, 1.914, 20.092], [7.719, 5.547, 14.594], [4.859, 7.191, 21.764], [4.891, 1.935, 23.714], [1.662, -0.204, 14.519], [0.584, 7.109, 15.465], [8.769, 2.436, 16.632], [0.776, 3.363, 17.89], [1.321, 9.039, 12.151], [3.445, 8.689, 19.596], [2.974, 7.434, 11.037], [4.384, 0.963, 16.336], [3.873, 0.489, 14.142], [9.044, 10.019, 14.935], [7.677, 2.245, 15.225], [6.249, 8.629, 14.944], [1.864, 5.793, 14.322], [5.734, 7.151, 18.073], [8.028, 0.791, 14.268], [8.942, 5.195, 19.214], [10.2, 8.924, 14.257], [0.658, 0.469, 18.119], [1.124, 4.552, 13.421], [10.329, 0.559, 15.532], [1.82, 9.029, 18.086], [5.795, 0.315, 18.145]]}, "run_times": ["melt and quench of 2 cells with the learned potential PET-MAD, 64 runs (166 atoms): 2,985 to 5,822 s each on 4 vCPUs (AMD EPYC, Intel Xeon).", "r²SCAN relaxation, 128 runs (166 atoms): 103 to 894 s each on 16 vCPUs (AMD EPYC, Intel Xeon).", "HSE06 single point, 4 runs (166 atoms): 470 to 863 s each on 16 vCPUs (AMD EPYC, Intel Xeon)."]}